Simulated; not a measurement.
{"formula": "VP5O15", "space_group": "P2_1/m", "property": "orbital make-up of the electronic states", "method": {"name": "r²SCAN+rVV10, with Löwdin's projections of the states", "program": "our DFT code", "known_error": "In our tests on 61 crystals, our DFT code and VASP agreed within 0.05 eV on a centre and 1 point on a share nine times in ten, but another choice of orbitals often changes a share by 10 to 60% of itself, and typically moves a centre by 0.1 eV, or by 0.3 for an early metal's d and 0.7 for a metal's p."}, "notes": ["Our DFT code projects the states on free atoms' orbitals, made orthogonal by Löwdin's method, and our own script averages over energy, so counts and shares are approximate.", "A shell's centre is the mean energy of the middle 80% of its filled states, over all its element's atoms, and its marks are the means around their 10% and 90% points. Its count includes its share of the bonds, so a formally empty shell has one too.", "Energies are from the Fermi level, and states are counted down to −12 eV. A shell may have gaps between its marks, so its centre is a mean and needn't be a level. Weight in a distant band can pull a mark far out, and the centre too.", "Densities of states are of both spins, and are converged to about 5%, except beside narrow peaks and in dips. Those at the Fermi level are averaged over about 0.1 eV, so beside a steep edge they take in its tail.", "The rest of the states lies in shells that aren't named, such as most elements' outer s, or in no orbital, as between the atoms. Most metals' empty p shells aren't projected on, so their neighbours' counts and shares take in part of that weight.", "The remaining notes are on the crystal's structure and ground state.", "Without a U, r²SCAN+rVV10 can turn an insulating oxide or halide with moments into a metal.", "r²SCAN+rVV10 can give a metal moments that are too large, or that the real one lacks, and can choose the wrong order."], "caution": "Some of these results are doubtful; see the notes after them.", "values": {"filled_shells": {"V 3d": {"electrons_per_atom": 2.9, "centre_eV": -4.03, "lower_mark_eV": -7.9, "upper_mark_eV": -0.1}, "P 3p": {"electrons_per_atom": 1.0, "centre_eV": -6.48, "lower_mark_eV": -10.2, "upper_mark_eV": -2.3}, "O 2p": {"electrons_per_atom": 4.8, "centre_eV": -4.09, "lower_mark_eV": -7.9, "upper_mark_eV": -1.5}}, "states_at_the_fermi_level_per_eV_per_atom": 0.29, "mean_states_per_eV_per_atom_in_ranges_from_the_fermi_level": {"−1.5 to 0 eV": 0.28, "−0.3 to 0 eV": 0.13, "0 to 0.3 eV": 0.16, "0 to 1.5 eV": 0.096}, "shares_at_the_fermi_level_percent": {"O 2p": 79, "V 3d": 17, "P 3p": 2, "the rest": 2}, "states_at_the_fermi_level_per_eV_per_atom_of_its_element": {"V 3d": 1.04, "P 3p": 0.018, "O 2p": 0.32}}, "structure": {"cell": {"a": 5.061, "b": 13.468, "c": 8.599, "beta": 102.86}, "sites": [["V", "2a", 0, 0, 0], ["P", "2e", 0.0351, 0.25, 0.4838], ["P", "4f", 0.1606, 0.0739, 0.679], ["P", "4f", 0.5017, 0.1408, 0.9842], ["O", "2e", 0.322, 0.25, 0.4652], ["O", "2e", 0.4434, 0.25, 0.0346], ["O", "2e", 0.8437, 0.25, 0.3241], ["O", "4f", 0.0087, 0.5314, 0.2072], ["O", "4f", 0.0271, 0.6607, 0.408], ["O", "4f", 0.1987, 0.6229, 0.9784], ["O", "4f", 0.2814, 0.0065, 0.584], ["O", "4f", 0.3379, 0.0722, 0.0638], ["O", "4f", 0.3912, 0.1399, 0.7987]], "relaxed_in": "r²SCAN+rVV10", "starting_structure": "a calculated one from the Alexandria database"}, "ground_state": {"method": "r²SCAN+rVV10", "program": "our DFT code", "energy_above_hull_meV_per_atom": 106, "magnetic_order": "antiferromagnetic", "kind_of_order_is_decided_in_this_method": false}, "notes_on_the_results": {"notes": ["What a shell has below the lowest energy that is counted, as in the 2s bands of N, O and F, is left out, so its count can be short. That limit may run through a band here, so the marks and centres of P 3p may depend on it.", "Within 1.5 eV of the Fermi level the density of states, per eV and atom and averaged over about 0.1 eV, is highest (0.66) at −1.25 eV. It stays above half of that from −1.68 to −0.98 eV, which reaches beyond those 1.5 eV. Unaveraged, it is under 0.002, as in a gap or a very light band, from about +0.05 to +0.85 eV.", "The remaining notes are on the crystal's structure and ground state.", "The magnetic order is undecided, since the lowest states are too close to rank with confidence.", "The ground state's Fermi level lies about 0.3 eV above a gap of about 0.4 eV, with 4 electrons between them for every 84 atoms, and less than 0.1 eV below a gap of about 0.8 eV, with 4 holes between them for every 84 atoms."]}, "run_times": {"this_property": ["Our DFT code, r²SCAN+rVV10 single point with density of states (84 atoms, 63 k-points, 260-point k-mesh for the density of states, spin-polarised): 19 min on 16 vCPUs (AMD EPYC)."]}}